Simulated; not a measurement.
{"material": "amorphous SiO₂/largely crystalline HfO₂ with an oxide layer of 75% Ga and 25% Sn", "family": "dipole layers between amorphous silica and largely crystalline hafnia", "design": {"dopant": "Ga", "codopant": "Sn", "share": 25}, "added_cations_1e14_per_cm2": {"Ga": 5.44, "Sn": 1.81}, "method": "Learned potentials made this structure. NEP89 quenched the two films, and PET-MAD relaxed them, and then, with every mass set to 25 u, melted the middle of the stack at 5000 K, held it at 3200 K for 4.5 ps, cooled it to 1400 K in 9 ps and then to 100 K, and relaxed it. r²SCAN at 500 eV (PAW, Γ point, dipole correction) then relaxed it for up to 12 steps, towards 0.12 eV/Å. Atoms tagged 0 stayed where the potentials put them, and those tagged 2 moved as one body. The undoped stacks' and crystalline oxides' values were calculated beforehand in the DFT code, with the same PAW files. A threshold shift is the vacuum step of a blank, which is the same stack with a layer of HfO₂, less this stack's.", "check_against_measurements": "This method missed its check: for six elements, differences between mean shifts were 0.32 V off, where 0.25 was allowed and predicting no change gives 0.44. That supports a large change's direction, and not its size. The other quantities are unchecked. No measured shift was compared for Ga. No measured shift was compared for Sn.", "limits": "There is no silicon channel, gate metal or fixed charge, and the layer was put at the interface by hand. The potentials have no explicit long-range electrostatics. PET-MAD's energies favour large dipoles more than r²SCAN's do, so it probably exaggerates differences between layers. The slab's free faces can set its gap. The melt's height is fixed by an assumed volume for each oxide, which the added thickness mostly repeats.", "note": "This is one small glass. Its step scatters from glass to glass by 0.6 to 1.2 V, depending on the layer, so only the mean of many is a prediction. A state's shares are as the DFT code divides it among the atoms, and another division would give other shares.", "zero_of_the_shifts": "The blank only adds HfO₂ to HfO₂, which should shift nothing, yet its vacuum step lies 0.26 ± 0.05 V from that of the stack with no layer, for an unknown cause. So the zero of these shifts is unsure by about that much, and those from the blank were mostly more negative than the measured ones.", "threshold_shift_of_all_cells_V": {"mean": 0.078, "standard_error": 0.067, "cells": 119, "mean_from_the_stack_with_no_layer": 0.344}, "r2SCAN": {"vacuum_step_hafnia_less_silica_eV": -0.738, "slab_gap_eV": 2.373, "highest_filled_state_shares": {"Si": 0.0, "O": 0.96, "Hf": 0.04, "Ga": 0.0, "Sn": 0.0}, "lowest_empty_state_shares": {"Si": 0.03, "O": 0.56, "Hf": 0.07, "Ga": 0.04, "Sn": 0.31}, "threshold_shift_V": -0.805, "largest_force_left_eV_per_angstrom": 0.102, "dopants": {"Ga": {"effective_coordination_number": 4.05, "oxygen_bond_angstrom": 1.855, "share_of_its_oxygens_on_Si": 0.48, "share_of_its_oxygens_on_Hf": 0.74}, "Sn": {"effective_coordination_number": 4.23, "oxygen_bond_angstrom": 1.98, "share_of_its_oxygens_on_Si": 0.44, "share_of_its_oxygens_on_Hf": 0.67}}, "Si_O_Si_bridges": 38, "oxygens_on_one_Si": 20, "O_O_bonds": 0}, "structure_from_the_learned_potentials": {"cell_angstrom": [10.5, 10.5, 29.0], "elements": "Si O Si Si Si O O O O Si O O Si O O O O O Si O O Si O O Si Si O Si O Si O O O O Si O O Si O Si O O O Si Si O Si Si Si O Si O O O Si O O O O O O O O Si O O O O O Si O O Hf O Hf O O O O O O Hf O O O Hf Hf O Hf O O Hf Hf Hf O O Hf O Hf O O Hf Hf Hf O Hf O O O Hf O O Hf Hf Hf O O O O O O Hf O O Hf O O O O O O O O O O Hf O O Hf Hf O O O O Ga Ga Sn O O Sn O Ga O O O O O Ga O Ga O Ga O O O", "tags": "000010011100010000011100110110011101101110000110110000111001101111001000221212122212212122222111211121122122221122122121122111222221111112111111111111111111111111111", "positions_angstrom": [[8.664, 9.329, 6.313], [10.185, 8.838, 6.252], [7.684, 6.596, 6.166], [7.259, 2.282, 8.592], [9.072, 8.95, 15.366], [2.057, 10.131, 6.234], [5.978, 1.662, 7.798], [2.555, 5.514, 11.335], [4.899, 2.632, 15.589], [2.788, 2.377, 9.153], [9.453, 3.037, 5.319], [3.985, 9.291, 7.709], [4.941, 5.082, 6.339], [9.736, 9.164, 9.632], [10.035, 4.465, 7.568], [1.264, 8.725, 8.298], [8.048, 9.364, 7.833], [1.68, 3.224, 8.365], [7.469, 8.053, 8.632], [5.882, 9.18, 12.647], [3.671, 7.467, 9.917], [1.26, 8.017, 15.358], [6.226, 5.941, 5.823], [8.746, 0.332, 5.702], [5.258, 4.347, 9.242], [3.934, 6.312, 11.06], [8.416, 2.32, 7.476], [8.765, 8.998, 10.892], [4.158, 3.176, 9.397], [5.539, 1.998, 6.252], [4.389, 0.881, 5.982], [0.15, 5.732, 12.533], [0.916, 7.249, 10.393], [7.82, 1.448, 9.812], [3.386, 0.126, 7.023], [2.261, 1.972, 10.642], [0.427, 4.8, 10.019], [2.026, 5.938, 6.186], [8.715, 10.361, 11.776], [5.122, 10.173, 11.607], [6.749, 3.741, 9.143], [6.88, 1.986, 5.329], [7.811, 8.13, 5.565], [4.512, 8.522, 9.01], [0.859, 4.606, 8.482], [1.254, 1.117, 12.998], [2.6, 1.334, 12.055], [1.22, 8.806, 6.676], [0.964, 5.836, 11.15], [5.109, 5.32, 10.523], [9.922, 4.499, 5.939], [8.8, 5.603, 5.544], [1.813, 5.718, 7.787], [5.887, 7.891, 8.492], [9.871, 3.236, 16.427], [3.603, 0.085, 12.063], [4.518, 0.161, 14.627], [4.932, 5.23, 7.943], [3.539, 5.602, 5.721], [1.26, 9.746, 11.004], [1.428, 6.44, 15.379], [0.9, 5.006, 5.423], [4.991, 9.683, 10.094], [0.782, 8.731, 9.817], [7.557, 8.169, 10.263], [8.478, 7.804, 14.381], [4.967, 3.49, 6.028], [1.839, 7.519, 5.933], [2.396, 8.726, 16.268], [8.409, 1.913, 5.905], [7.998, 6.759, 7.78], [3.024, 1.074, 8.267], [6.233, 5.249, 22.155], [7.345, 3.499, 21.865], [5.314, 2.031, 13.799], [10.066, 10.497, 21.667], [9.83, 4.846, 16.439], [7.676, 1.75, 23.679], [5.59, 5.189, 20.034], [4.867, 1.746, 23.631], [10.065, 3.492, 21.663], [3.569, 10.496, 23.254], [1.208, 8.648, 13.877], [2.097, 10.496, 21.862], [7.347, 0.001, 21.865], [6.211, 9.553, 14.568], [0.982, 1.746, 22.144], [1.382, 6.698, 18.186], [0.983, 8.746, 22.146], [2.425, 8.747, 23.676], [2.424, 1.749, 23.67], [8.821, 3.496, 23.252], [0.983, 5.245, 22.145], [4.4, 4.192, 16.596], [5.044, 8.502, 15.724], [7.744, 9.355, 16.195], [6.234, 8.75, 22.153], [7.649, 5.872, 12.542], [5.073, 7.042, 19.485], [0.855, 8.923, 20.07], [4.817, 10.499, 21.671], [1.851, 8.631, 18.432], [7.139, 1.813, 18.044], [8.82, 10.499, 23.254], [7.678, 5.248, 23.681], [0.212, 9.854, 12.725], [10.119, 1.747, 23.623], [4.868, 5.248, 23.629], [2.095, 6.996, 21.863], [6.231, 1.75, 22.154], [3.171, 3.63, 18.182], [8.46, 2.391, 16.386], [3.57, 6.996, 23.255], [3.567, 3.496, 23.254], [10.002, 0.047, 19.582], [10.064, 6.995, 21.663], [4.867, 8.746, 23.626], [9.519, 10.324, 14.5], [2.424, 5.246, 23.675], [0.834, 10.453, 18.021], [6.058, 8.803, 20.005], [8.823, 6.997, 23.254], [7.677, 8.753, 23.68], [0.892, 1.634, 19.987], [4.687, 3.336, 19.62], [0.62, 3.037, 17.454], [4.816, 6.997, 21.67], [10.119, 5.245, 23.62], [4.816, 3.497, 21.671], [2.096, 3.498, 21.858], [10.119, 8.742, 23.623], [4.512, 6.765, 12.512], [3.622, 8.483, 19.379], [8.7, 1.526, 19.039], [3.533, 1.627, 19.757], [4.727, 10.425, 19.518], [3.448, 0.007, 17.897], [7.345, 7.0, 21.87], [1.989, 1.642, 18.342], [1.25, 5.235, 16.931], [3.262, 2.436, 13.142], [5.865, 3.445, 17.924], [10.364, 8.416, 16.154], [6.183, 0.044, 17.971], [3.447, 10.251, 16.047], [7.294, 8.988, 18.107], [5.914, 5.608, 13.277], [5.911, 1.108, 11.86], [8.572, 2.402, 12.876], [1.88, 2.473, 14.649], [6.036, 1.762, 19.909], [8.708, 1.598, 14.484], [8.822, 9.15, 18.919], [6.942, 0.948, 14.537], [9.588, 8.183, 12.032], [2.251, 1.202, 16.048], [5.745, 3.721, 13.025], [5.411, 6.964, 16.502], [4.263, 6.084, 17.66], [9.159, 6.657, 13.029], [2.548, 4.121, 15.611], [7.767, 1.496, 11.577], [6.494, 7.341, 17.946], [5.53, 5.567, 15.293], [10.397, 2.66, 14.94]]}, "structure_after_r2SCAN": {"cell_angstrom": [10.5, 10.5, 29.0], "elements": "Si O Si Si Si O O O O Si O O Si O O O O O Si O O Si O O Si Si O Si O Si O O O O Si O O Si O Si O O O Si Si O Si Si Si O Si O O O Si O O O O O O O O Si O O O O O Si O O Hf O Hf O O O O O O Hf O O O Hf Hf O Hf O O Hf Hf Hf O O Hf O Hf O O Hf Hf Hf O Hf O O O Hf O O Hf Hf Hf O O O O O O Hf O O Hf O O O O O O O O O O Hf O O Hf Hf O O O O Ga Ga Sn O O Sn O Ga O O O O O Ga O Ga O Ga O O O", "tags": "000010011100010000011100110110011101101110000110110000111001101111001000221212122212212122222111211121122122221122122121122111222221111112111111111111111111111111111", "positions_angstrom": [[8.664, 9.329, 6.313], [10.185, 8.838, 6.252], [7.684, 6.596, 6.166], [7.259, 2.282, 8.592], [9.106, 8.966, 15.377], [2.057, 10.131, 6.234], [5.978, 1.662, 7.798], [2.553, 5.511, 11.323], [4.982, 2.705, 15.559], [2.79, 2.378, 9.157], [9.453, 3.037, 5.319], [3.985, 9.291, 7.709], [4.941, 5.082, 6.339], [9.749, 9.175, 9.641], [10.035, 4.465, 7.568], [1.264, 8.725, 8.298], [8.048, 9.364, 7.833], [1.68, 3.224, 8.365], [7.469, 8.053, 8.632], [5.898, 9.203, 12.668], [3.672, 7.46, 9.906], [1.277, 8.014, 15.366], [6.226, 5.941, 5.823], [8.746, 0.332, 5.702], [5.26, 4.346, 9.239], [3.932, 6.308, 11.053], [8.416, 2.32, 7.476], [8.776, 9.004, 10.899], [4.164, 3.172, 9.388], [5.539, 1.998, 6.252], [4.389, 0.881, 5.982], [0.147, 5.738, 12.525], [0.918, 7.249, 10.386], [7.826, 1.456, 9.812], [3.386, 0.126, 7.023], [2.279, 1.986, 10.656], [0.42, 4.803, 10.015], [2.026, 5.938, 6.186], [8.738, 10.371, 11.776], [5.141, 10.189, 11.617], [6.751, 3.743, 9.133], [6.88, 1.986, 5.329], [7.811, 8.13, 5.565], [4.512, 8.522, 9.01], [0.859, 4.606, 8.482], [1.291, 1.122, 13.023], [2.626, 1.365, 12.078], [1.22, 8.806, 6.676], [0.963, 5.838, 11.146], [5.109, 5.317, 10.519], [9.922, 4.499, 5.939], [8.8, 5.603, 5.544], [1.813, 5.718, 7.787], [5.887, 7.891, 8.492], [9.916, 3.205, 16.463], [3.629, 0.117, 12.085], [4.572, 0.201, 14.649], [4.932, 5.23, 7.943], [3.539, 5.602, 5.721], [1.284, 9.737, 11.005], [1.406, 6.43, 15.378], [0.9, 5.006, 5.423], [4.986, 9.673, 10.11], [0.79, 8.733, 9.82], [7.578, 8.165, 10.26], [8.512, 7.82, 14.397], [4.967, 3.49, 6.028], [1.839, 7.519, 5.933], [2.429, 8.703, 16.273], [8.409, 1.913, 5.905], [7.998, 6.759, 7.78], [3.024, 1.074, 8.267], [6.317, 5.224, 22.198], [7.429, 3.475, 21.907], [5.355, 2.054, 13.792], [10.15, 10.472, 21.71], [9.845, 4.816, 16.484], [7.759, 1.726, 23.721], [5.668, 5.166, 20.064], [4.95, 1.722, 23.673], [10.149, 3.468, 21.706], [3.653, 10.472, 23.296], [1.226, 8.651, 13.884], [2.18, 10.471, 21.904], [7.43, -0.023, 21.908], [6.254, 9.579, 14.589], [1.065, 1.722, 22.187], [1.44, 6.696, 18.189], [1.067, 8.722, 22.189], [2.508, 8.723, 23.719], [2.508, 1.724, 23.712], [8.905, 3.472, 23.294], [1.067, 5.221, 22.188], [4.462, 4.196, 16.655], [5.068, 8.566, 15.781], [7.782, 9.381, 16.208], [6.318, 8.726, 22.196], [7.639, 5.925, 12.582], [5.165, 7.022, 19.52], [0.948, 8.902, 20.099], [4.901, 10.475, 21.713], [1.936, 8.622, 18.463], [7.208, 1.8, 18.113], [8.904, 10.474, 23.296], [7.761, 5.223, 23.724], [0.244, 9.865, 12.73], [10.202, 1.723, 23.666], [4.951, 5.223, 23.672], [2.179, 6.972, 21.906], [6.314, 1.725, 22.197], [3.24, 3.616, 18.233], [8.506, 2.362, 16.411], [3.653, 6.971, 23.298], [3.651, 3.472, 23.296], [10.092, 0.024, 19.623], [10.148, 6.971, 21.706], [4.951, 8.722, 23.669], [9.553, 10.329, 14.5], [2.508, 5.222, 23.718], [0.907, 10.435, 18.05], [6.154, 8.777, 20.035], [8.907, 6.972, 23.297], [7.761, 8.728, 23.723], [0.973, 1.618, 20.011], [4.758, 3.315, 19.666], [0.679, 3.01, 17.472], [4.9, 6.972, 21.713], [10.203, 5.22, 23.662], [4.9, 3.472, 21.714], [2.18, 3.474, 21.901], [10.203, 8.717, 23.665], [4.504, 6.765, 12.506], [3.707, 8.451, 19.421], [8.785, 1.501, 19.064], [3.62, 1.59, 19.775], [4.8, 10.392, 19.557], [3.512, -0.046, 17.928], [7.429, 6.976, 21.913], [2.065, 1.626, 18.372], [1.267, 5.237, 16.941], [3.292, 2.464, 13.165], [5.913, 3.424, 17.957], [10.392, 8.431, 16.166], [6.256, 0.037, 18.014], [3.526, 10.2, 16.073], [7.36, 8.976, 18.14], [5.903, 5.627, 13.293], [5.934, 1.124, 11.839], [8.623, 2.41, 12.873], [1.937, 2.473, 14.705], [6.121, 1.753, 19.957], [8.757, 1.613, 14.483], [8.899, 9.151, 18.928], [6.988, 0.966, 14.502], [9.605, 8.196, 12.042], [2.354, 1.187, 16.073], [5.798, 3.743, 13.005], [5.419, 6.997, 16.525], [4.312, 6.089, 17.695], [9.174, 6.677, 13.041], [2.593, 4.117, 15.664], [7.8, 1.503, 11.581], [6.547, 7.346, 17.944], [5.524, 5.605, 15.304], [10.451, 2.646, 14.97]]}, "run_times": ["melt and quench of 2 cells with the learned potential PET-MAD, 64 runs (165 atoms): 4,170 to 7,216 s each on 4 vCPUs (AMD EPYC).", "r²SCAN relaxation, 128 runs (165 atoms): 129 to 1,462 s each on 16 vCPUs (AMD EPYC, Intel Xeon).", "HSE06 single point, 4 runs (165 atoms): 573 to 1,313 s each on 16 vCPUs (AMD EPYC, Intel Xeon)."]}